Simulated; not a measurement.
{"formula": "Ag4Zn3Al", "space_group": "P4/mmm", "property": "orbital make-up of the electronic states", "method": {"name": "r²SCAN, with Löwdin's projections of the states", "program": "our DFT code", "known_error": "In our tests on 61 crystals, our DFT code and VASP agreed within 0.05 eV on a centre and 1 point on a share nine times in ten, but another choice of orbitals often changes a share by 10 to 60% of itself, and typically moves a centre by 0.1 eV, or by 0.3 for an early metal's d and 0.7 for a metal's p."}, "notes": ["Our DFT code projects the states on free atoms' orbitals, made orthogonal by Löwdin's method, and our own script averages over energy, so counts and shares are approximate.", "A shell's centre is the mean energy of the middle 80% of its filled states, over all its element's atoms, and its marks are the means around their 10% and 90% points. Its count includes its share of the bonds, so a formally empty shell has one too.", "In our tests against measurement (in arXiv:1505.05245 and arXiv:2007.11150), r²SCAN put the d states of Zn and Cd 1.6 to 3.2 eV too high.", "Energies are from the Fermi level, and states are counted down to −12 eV, or −17 for Zn 3d and Al 3p. A shell may have gaps between its marks, so its centre is a mean and needn't be a level. Weight in a distant band can pull a mark far out, and the centre too.", "Densities of states are of both spins, and are converged to about 5%, except beside narrow peaks and in dips. Those at the Fermi level are averaged over about 0.1 eV, so beside a steep edge they take in its tail."], "caution": "Some of these results are doubtful; see the notes after them.", "structure": {"cell": {"a": 3.037, "c": 13.584}, "sites": [["Ag", "2g", 0, 0, 0.1243], ["Ag", "2g", 0, 0, 0.373], ["Zn", "1c", 0.5, 0.5, 0], ["Zn", "2h", 0.5, 0.5, 0.2471], ["Al", "1d", 0.5, 0.5, 0.5]], "relaxed_in": "r²SCAN", "starting_structure": "a calculated one from the Alexandria database"}, "values": {"filled_shells": {"Ag 4d": {"electrons_per_atom": 9.8, "centre_eV": -5.67, "lower_mark_eV": -7.2, "upper_mark_eV": -4.6}, "Zn 3d": {"electrons_per_atom": 10.0, "centre_eV": -7.93, "lower_mark_eV": -8.3, "upper_mark_eV": -7.0}, "Al 3p": {"electrons_per_atom": 2.7, "centre_eV": -4.13, "lower_mark_eV": -8.1, "upper_mark_eV": -0.9}}, "states_at_the_fermi_level_per_eV_per_atom": 0.22, "mean_states_per_eV_per_atom_in_ranges_from_the_fermi_level": {"−1.5 to 0 eV": 0.25, "−0.3 to 0 eV": 0.23, "0 to 0.3 eV": 0.22, "0 to 1.5 eV": 0.24}, "shares_at_the_fermi_level_percent": {"Al 3p": 16, "Ag 4d": 8, "Zn 3d": 1, "the rest": 76}, "states_at_the_fermi_level_per_eV_per_atom_of_its_element": {"Ag 4d": 0.035, "Zn 3d": 0.004, "Al 3p": 0.27}}, "ground_state": {"method": "r²SCAN", "program": "our DFT code", "energy_above_hull_meV_per_atom": 31, "magnetic_order": "none"}, "notes_on_the_results": {"notes": ["Within 1.5 eV of the Fermi level the density of states, per eV and atom and averaged over about 0.1 eV, is highest (0.34) at +1.45 eV. Within 1.5 eV of the Fermi level it is lowest (0.18) at +0.60 eV.", "The rest of the states lies in shells that aren't named, such as most elements' outer s, or in no orbital, as between the atoms. At the Fermi level it is so large that the named shells are a poor description. Most metals' empty p shells aren't projected on, so their neighbours' counts and shares take in part of that weight."]}, "run_times": {"this_property": ["Our DFT code, r²SCAN single point with density of states (8 atoms, 432 k-points, 2,420-point k-mesh for the density of states): 12 s on 16 vCPUs (AMD EPYC)."]}}